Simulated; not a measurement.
{"formula": "SiBr2Cl2", "space_group": "C2/c", "property": "refractive index and optical absorption", "method": {"name": "r²SCAN+rVV10 by independent particles, moved to HSE06's gap, without excitons, local fields, phonons or spin–orbit coupling", "program": "dft", "known_error": "In our tests on three crystals of molecules or rare-gas atoms the refractive index was 6 to 9% too high, partly because their relaxed cells are denser than the measured ones."}, "notes": ["The onsets rest on HSE06's gap, which is too narrow in such crystals, and leave out excitons, which lower a real edge and so take back much of that error, or reverse it. In our two tests, that gap lay 0.3 and 0.4 eV above the measured edge of absorption.", "The remaining notes are on the crystal's structure and ground state.", "In a crystal of molecules, the gap in r²SCAN+rVV10 was typically 35 to 45% narrower than by G₀W₀ in our tests."], "caution": "The crystal's structure or ground state is in some doubt; see the notes after the results.", "structure": {"cell": {"a": 11.553, "b": 5.479, "c": 10.792, "beta": 117.02}, "sites": [["Si", "4e", 0, 0.2215, 0.25], ["Br", "8f", 0.1236, 0.0079, 0.9271], ["Cl", "8f", 0.1135, 0.4354, 0.1963]], "relaxed_in": "r²SCAN+rVV10", "starting_structure": "a calculated one, made by putting other elements into a structure from the Materials Project or the Crystallography Open Database and relaxing it with the learned potential PET-OMat"}, "values": {"refractive_index_at_long_wavelengths": 1.73, "electronic_permittivity": 2.98, "refractive_index_at_589_nm": 1.75, "refractive_index_at_589_nm_by_polarisation": {"at 20° from a": 1.72, "along b": 1.75, "at 47° from c": 1.79}, "birefringence_at_long_wavelengths": 0.062, "birefringence_at_589_nm": 0.068, "abbe_number": 42, "onset_of_direct_absorption_at_1_per_μm_eV": 6.11, "onset_above_band_gap_eV": 0.32, "onset_of_direct_absorption_at_10_per_μm_eV": 6.42, "direct_absorption_at_589_nm_per_μm": 0, "efficiency_of_an_ideal_solar_cell_0.5_μm_thick_by_direct_absorption_percent": 0.0}, "ground_state": {"method": "r²SCAN+rVV10", "program": "dft", "energy_above_hull_meV_per_atom": 9, "magnetic_order": "none"}, "notes_on_the_results": {"notes": ["Every transition is moved up by 0.78 eV, which makes the least direct gap 5.93 eV, as in HSE06. The band gap in HSE06 is 5.79 eV, and without phonons nothing is absorbed between the two.", "The transition across r²SCAN+rVV10's least direct gap, at Γ, is weak: its Kane energy 2|p|²/m is 0.04 eV, as a mean over polarisations. The first transition at that point whose mean Kane energy is 1 eV or more lies 0.37 eV higher.", "Some polarisation reaches 1 per μm at 6.08 eV, and at 6.26 eV all of them do, a spread of 0.19 eV. The first polarisation lies at 52° from a and the last along b, 90° apart.", "Up to 13 eV, the mean ε₂, smoothed by 0.1 eV, has peaks of 4.7 at 8.1 eV, 5.1 at 9.5 eV and 6.2 at 11.8 eV.", "The remaining notes are on the crystal's structure and ground state.", "The crystal's relaxation moved far from the starting structure."]}, "run_times": {"this_property": ["HSE06 single point with band energies (10 atoms, 25 k-points, bands at 7 k-points): 11 s on 16 vCPUs (Intel Xeon).", "r²SCAN+rVV10 single point with independent-particle optics (10 atoms, 64 k-points, 86 bands, k·p interpolation between the k-points): 63 s on 4 vCPUs (Intel Xeon).", "r²SCAN+rVV10 single point with independent-particle optics (10 atoms, 64 k-points, 1 k-point for the optics, 30 empty bands): 36 s on 4 vCPUs (Intel Xeon).", "Together these used 9.5 vCPU-minutes."]}}